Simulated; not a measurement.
{"formula": "ZrF", "space_group": "R-3m", "property": "one free layer's structure and bands, and the energy to peel it off the crystal", "method": {"name": "r²SCAN+rVV10", "program": "dft", "known_error": "In our tests its exfoliation energies lay within the wide scatter of measurements for three crystals and 35% under the one measurement for a fourth, and of gapless layers only graphene has been compared, whose work function it put 0.3 eV too low."}, "notes": ["The layer's values leave out spin–orbit coupling.", "The shortest contact between the crystal's layers is F–F.", "The layer was relaxed with about 14 Å of vacuum between its images, keeping its symmetry, and wasn't tested for distortions or unstable vibrations. Its cell is converged to about 0.3% by its stress, with any steps made between relaxations in fixed cells.", "The space group and the ground state are the bulk crystal's, as are the sizes of the errors in the later notes, though their warnings about the method hold for the layer too."], "caution": "Some of these results are doubtful; see the notes after them.", "structure": {"free_layer": {"layer_group_in_its_standard_setting": "p-3m1", "cell": {"a": 3.255, "b": 3.255, "gamma": 120.0}, "columns": ["element", "x", "y", "height_Å"], "atoms": [["Zr", 0.6667, 0.3333, -1.192], ["Zr", 0.3333, 0.6667, 1.192], ["F", 0.0, 0.0, -2.475], ["F", 0.0, 0.0, 2.475]], "relaxed_in": "r²SCAN+rVV10"}, "bulk_crystal": {"cell": {"a": 3.263, "c": 21.274}, "sites": [["Zr", "6c", 0, 0, 0.1107], ["F", "6c", 0, 0, 0.3842]], "relaxed_in": "r²SCAN+rVV10", "starting_structure": "a calculated one from the Alexandria database"}}, "values": {"exfoliation_energy_meV_per_Å2": 20.0, "exfoliation_energy_meV_per_atom": 46, "exfoliation_energy_from_a_better_stacking_meV_per_Å2": 26.5, "layer_band_gap_eV": 0.0, "layer_states_at_fermi_level_per_eV_per_atom": 0.25, "layer_band_overlap_eV": 0.33, "layer_work_function_eV": 3.25, "layer_magnetic_order": "none", "layer_thickness_between_outermost_nuclei_Å": 4.95, "layer_strain_when_freed_percent": -0.2, "layer_spacing_in_the_crystal_Å": 7.09, "shortest_contact_between_layers_Å": 2.87}, "ground_state": {"method": "r²SCAN+rVV10", "program": "dft", "energy_above_hull_meV_per_atom": 64, "magnetic_order": "none"}, "notes_on_the_results": {"notes": ["By an estimate from runs of rigid layers, the crystal would gain 6.5 meV/Å² by sliding its layers to another stacking.", "The layer's bands overlap only slightly, and the method makes gaps too narrow, so the real layer may have one.", "The remaining notes are on the crystal's structure and ground state.", "Another structure of this formula, one from Alexandria in space group R-3m too but with its atoms arranged differently, lies 17 meV per atom below the crystal."]}, "run_times": {"this_property": ["r²SCAN+rVV10 single point, 9 runs (4 atoms): from 6 s (289 k-points, cell with vacuum) to 44 s (2,890 k-points) on 4 vCPUs (Intel Xeon), summing to 3.2 min.", "r²SCAN+rVV10 single point (4 atoms, 2,890 k-points): 27 s on 16 vCPUs (Intel Xeon).", "r²SCAN+rVV10 relaxation in a fixed cell, 3 runs (4 atoms, 289 k-points, cell with vacuum): from 7 s (3 steps) to 10 s (4 steps) on 4 vCPUs (Intel Xeon), summing to 26 s.", "r²SCAN+rVV10 single point with band energies, 2 runs (4 atoms, 289 k-points, cell with vacuum): 6 s (bands at 42 k-points) and 9 s (bands at 172 k-points) on 4 vCPUs (Intel Xeon).", "r²SCAN+rVV10 single point with band energies (4 atoms, 289 k-points, bands at 500 k-points, cell with vacuum): 5 s on 16 vCPUs (AMD EPYC).", "Together these used 24 vCPU-minutes."]}}